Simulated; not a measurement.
{"material": "I4₁/amd TiO₂(101) on P-6m2 WC(11-20)", "what": "A dielectric film's permittivity, and the inverse capacitance of its ideal interface, calculated in r²SCAN+rVV10", "check_against_measurements": "The interface capacitance from this method failed its check against measurements, so it is only an ideal, abrupt interface's and shouldn't be taken for a real device's. On six measured capacitors it did worse than guessing, being about 60 m²/F too low for two of amorphous Al₂O₃, for which sapphire stood in, and from 7 too low to 9 too high for the others. The permittivities were far better than guessing, but also missed the bars that were set beforehand: the static one through a few crystals with soft modes, and the electronic one narrowly.", "cell": {"method": "Both lattices are from r²SCAN+rVV10 in VASP, and the electrode is strained to fit the film. This is the pair's smallest fit, whose faces needn't be those that would grow. The learned potential PET-MAD, with D3's dispersion, relaxed 32 placings and chose the endings and how the two lie. r²SCAN+rVV10 in our DFT code then relaxed the stack to 0.01 eV/Å, within any symmetry that it nearly had, and with the electrode's last 3 Å held where that potential left it. The DFT runs have no spin. It wasn't searched for unstable modes, and nothing tests whether the two would react.", "film": {"bulk_lattice_lengths_A": [3.785, 3.785, 9.516], "atoms": 108, "thickness_between_outer_atoms_A": 19.9, "plane_at_the_interface_before_relaxing": "3 O"}, "electrode": {"bulk_lattice_lengths_A": [2.905, 2.905, 2.833], "atoms": 56, "thickness_between_outer_atoms_A": 8.5, "plane_at_the_interface_before_relaxing": "4 W and 4 C", "strain_in_the_plane": "+1.8% and +0.2%"}, "shortest_distance_across": "1.97 Å, from the electrode's W to the film's O"}, "with_frozen_ions": {"method": "r²SCAN+rVV10, with electrons and then holes drawn in by a charged sheet over the film. The ions are frozen.", "program": "our DFT code", "no_value": "The gate changed the filling of the film's own levels by more than our limit, which is 2% of the added carriers, with both electrons and holes. That says nothing of a real stack's leakage, since this functional's gaps are too narrow and the levels may belong to the film's cut faces."}, "bulk_crystal": {"method": "The dielectric response of the film's bulk crystal in r²SCAN+rVV10, along the film's normal, at 0 K and in a fixed cell", "program": "our DFT code", "known_error": "Against measurements, the electronic value was 5% too high on average (41 crystals). The static one was a median of 5% off (43), but up to 60% too high where a mode is soft, and over three times too high in rutile.", "pressure_at_this_lattice_GPa": -1.0, "static_permittivity": 54.2, "electronic_permittivity": 6.12}, "structure": {"about": "As relaxed above. The first 108 atoms are the film's.", "cell_in_the_plane_A": [[-5.678, -5.121], [5.678, -5.121]], "symbols": "O Ti O O Ti O O Ti O O Ti O O Ti O O Ti O O Ti O O Ti O O Ti O O Ti O O Ti O O Ti O O Ti O O Ti O O Ti O O Ti O O Ti O O Ti O O Ti O O Ti O O Ti O O Ti O O Ti O O Ti O O Ti O O Ti O O Ti O O Ti O O Ti O O Ti O O Ti O O Ti O O Ti O O Ti O O Ti O O Ti O W C W C W C W C W C W C W C W C W C W C W C W C W C W C W C W C W C W C W C W C W C W C W C W C W C W C W C W C", "positions_A": "-1.91 -4.19 35.82; -1.91 -2.59 34.96; -0.01 -2.09 35.17; 3.77 -5.75 34.42; -0.01 -0.25 34.40; -1.91 -3.53 33.45; -0.01 -0.66 32.36; -1.91 -4.03 31.53; -0.01 -3.62 31.44; -1.91 -2.13 30.89; -0.01 -1.77 30.79; -1.91 -5.06 29.98; -0.01 -2.13 28.84; -0.01 -0.33 28.07; -0.01 -5.06 27.95; -1.91 -3.58 27.38; -0.01 -3.22 27.24; -0.01 -1.37 26.49; -0.01 -3.55 25.33; -0.01 -1.72 24.60; 3.77 -6.47 24.44; -1.91 -4.99 23.86; -0.01 -4.64 23.70; -0.01 -2.77 22.99; 0.00 -4.93 21.80; -0.02 -3.09 21.13; -1.91 -2.72 20.94; -0.01 -1.26 20.36; 3.78 -6.06 20.12; -0.07 -4.13 19.47; 3.81 -6.29 18.27; -0.07 -4.48 17.69; -1.95 -4.07 17.32; 0.02 -2.67 16.86; -1.91 -2.34 16.29; 4.31 -5.58 15.88; 1.88 -4.19 35.82; 1.88 -2.59 34.96; -1.91 -7.21 35.17; -3.80 -5.75 34.42; -1.91 -5.38 34.40; 1.88 -3.53 33.45; -1.91 -5.78 32.36; 1.88 -4.03 31.53; 3.77 -3.62 31.44; 1.88 -2.13 30.89; -1.91 -6.89 30.79; 1.88 -5.06 29.98; -1.91 -7.25 28.84; -1.91 -5.45 28.07; 3.77 -5.06 27.95; 1.88 -3.58 27.38; -1.91 -8.34 27.24; -1.91 -6.49 26.49; 3.77 -3.55 25.33; -1.91 -6.84 24.60; -3.80 -6.46 24.45; 1.88 -4.99 23.87; 3.77 -4.64 23.70; -1.91 -7.89 22.99; 3.76 -4.93 21.80; -1.90 -8.21 21.13; 1.88 -2.75 20.91; -1.91 -6.38 20.36; -3.80 -6.04 20.17; 3.83 -4.13 19.47; -3.80 -6.28 18.28; 3.83 -4.48 17.69; 1.88 -4.23 17.37; -1.94 -7.79 16.86; 1.88 -2.36 16.68; -3.80 -5.58 15.90; -0.01 -9.32 35.82; -0.01 -7.71 34.96; 1.88 -7.21 35.17; -0.01 -5.75 34.42; 1.88 -5.38 34.40; -0.01 -8.65 33.45; 1.88 -5.78 32.36; -0.01 -9.15 31.53; -3.80 -3.62 31.44; -0.01 -7.25 30.89; 1.88 -6.89 30.79; -0.01 -10.18 29.98; 1.88 -7.25 28.84; 1.88 -5.44 28.07; -3.80 -5.06 27.95; -0.01 -8.70 27.38; 1.88 -8.34 27.25; 1.88 -6.50 26.49; -3.80 -3.55 25.33; 1.88 -6.84 24.60; -0.01 -6.47 24.44; -0.01 -10.11 23.86; -3.80 -4.64 23.71; 1.88 -7.89 22.99; -3.80 -4.93 21.81; 1.88 -8.20 21.13; -0.01 -7.84 20.94; 1.88 -6.38 20.32; -0.02 -6.06 20.12; -3.80 -4.14 19.49; -0.05 -6.29 18.27; -3.80 -4.35 17.67; 0.03 -9.19 17.32; 1.88 -7.62 16.92; -0.01 -7.46 16.29; -0.55 -5.58 15.88; -2.38 -4.74 6.00; -0.96 -8.40 6.02; -2.38 -7.42 7.27; -0.96 -5.73 7.30; -2.38 -4.87 8.76; -0.96 -8.27 8.77; -2.38 -7.41 10.20; -0.96 -5.72 10.20; -2.38 -4.87 11.65; -0.96 -8.27 11.64; -2.37 -7.42 13.12; -0.98 -5.71 13.09; -2.37 -4.85 14.51; -0.87 -8.35 14.47; -5.22 -4.74 6.00; 1.88 -3.28 6.02; 0.46 -2.30 7.27; -3.80 -5.73 7.30; -5.22 -4.87 8.76; 1.88 -3.15 8.77; 0.46 -2.29 10.20; -3.80 -5.72 10.21; -5.22 -4.87 11.65; 1.88 -3.14 11.64; 0.45 -2.30 13.12; -3.80 -5.73 13.11; -5.23 -4.85 14.51; 1.88 -3.21 14.48; 0.46 -4.74 6.00; 1.88 -8.40 6.02; 0.46 -7.42 7.27; 1.88 -5.73 7.30; 0.46 -4.87 8.76; 1.88 -8.27 8.77; 0.46 -7.42 10.20; 1.88 -5.72 10.20; 0.46 -4.85 11.63; 1.88 -8.28 11.64; 0.47 -7.44 13.11; 1.88 -5.70 13.07; 0.52 -4.81 14.42; 1.88 -8.42 14.38; 3.30 -4.74 6.00; -0.96 -3.28 6.02; -2.38 -2.30 7.27; 4.72 -5.73 7.30; 3.30 -4.87 8.76; -0.96 -3.15 8.77; -2.38 -2.30 10.20; 4.72 -5.72 10.20; 3.30 -4.85 11.63; -0.96 -3.15 11.64; -2.39 -2.32 13.11; 4.74 -5.71 13.09; 3.24 -4.81 14.42; -1.05 -3.23 14.47"}, "run_times": ["structure search with the learned potential PET-MAD and D3 (164 atoms): 370 s on 16 vCPUs (AMD EPYC).", "r²SCAN+rVV10 relaxation of the stack in our DFT code (164 atoms): 582 s on 16 vCPUs (AMD EPYC).", "r²SCAN+rVV10 gating of the stack with frozen ions in our DFT code, 2 runs (164 atoms): 653 to 699 s each on 16 vCPUs (AMD EPYC).", "r²SCAN+rVV10 dielectric response of the bulk crystal in our DFT code (6 atoms): 31 s on 16 vCPUs (AMD EPYC)."]}